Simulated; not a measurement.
{"formula": "Zn2In2S5", "space_group": "R3m", "property": "the gap and the moments in a hybrid functional", "method": {"name": "a hybrid functional, starting from the crystal as relaxed in r²SCAN+rVV10", "program": "dft", "settings": {"hybrid": "PBE0"}, "run_in": "PBE0", "as_run": ["The DFT code calculated the crystal as relaxed in r²SCAN+rVV10, with no atom moved, in PBE0, which has 25% exact exchange at every range, with the rest of exchange and correlation from PBE."], "in_general": "Bands and any moments are made self-consistent in the hybrid from the ground state's magnetic order, with atoms held and without spin–orbit coupling. The less a crystal screens, the more exact exchange it needs. In our tests against 125 nonmagnetic solids' measured gaps, HSE06 was mostly nearer where PBE0 gave under 5 eV, which averaged 0.5 too wide. PBE0 was nearer above. Beyond 6.5 eV both fell short. The DFT code gives the levels and the moments, and our own scripts find the band edges among them."}, "notes": ["The DFT code calculated the crystal as relaxed in r²SCAN+rVV10, with no atom moved, in PBE0, which has 25% exact exchange at every range, with the rest of exchange and correlation from PBE."], "values": {"band_gap_by_PBE0_in_eV": 1.48}, "structure": {"cell": {"a": 3.864, "c": 45.492}, "sites": [["Zn", "3a", 0, 0, 0], ["Zn", "3a", 0, 0, 0.1691], ["In", "3a", 0, 0, 0.407], ["In", "3a", 0, 0, 0.585], ["S", "3a", 0, 0, 0.0961], ["S", "3a", 0, 0, 0.2233], ["S", "3a", 0, 0, 0.3522], ["S", "3a", 0, 0, 0.4886], ["S", "3a", 0, 0, 0.951]], "relaxed_in": "r²SCAN+rVV10", "starting_structure": "a calculated one from the Materials Project"}, "notes_on_the_results": {"notes": ["Band gap (PBE0): 1.48 eV, direct, at Γ. The valence bands are as high at the zone-boundary point k = (0, 0, 1.5), to within 0.01 eV. r²SCAN+rVV10's own gap is 0.37 eV, and direct. Here k is in the reciprocal axes of the conventional cell."]}, "run_times": {"this_calculation": ["PBE0 single point (9 atoms, 100 k-points): 24 s on 16 vCPUs (AMD EPYC).", "PBE0 single point with band energies (9 atoms, 100 k-points, bands at 1 k-point): 53 s on 16 vCPUs (AMD EPYC).", "Together these used 21 vCPU-minutes."]}}